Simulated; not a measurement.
{"formula": "HfPdCu4", "space_group": "F-43m", "property": "optical response and colour of a metal", "method": {"name": "r²SCAN", "program": "dft", "known_error": "In our tests on 21 metals, its reflectance near 633 nm missed the measured one by 4 percentage points in the median, but by 19 to 28 in copper, TiN and AuAl₂, and in an earlier test by 38 in VN."}, "notes": ["The spectrum is that of independent particles, without local fields or spin–orbit coupling. The free electrons' damping isn't calculated, but taken as 0.1 eV. The transitions between bands are smeared by 0.1 eV, and their lifetimes, which would smooth peaks and dips, are left out.", "A reflectance is a flat surface's at normal incidence, and the colour is that of its mirror reflection in daylight. They and ε are means over polarisations. The film is free-standing and has that mean ε, and the sunlight is AM1.5G. The sphere is far smaller than the wavelength, and a value for a range is a mean over photon energy. The dip is the lowest clear local minimum from 390 to 750 nm, and its place is only rough.", "r²SCAN puts the filled d bands of Cu too high, so any transitions from them begin too low, in a true metal by some tenths of an eV.", "The lowest plasmon is taken as the first energy at which ε₁ rises through zero with an ε₂ under 2, or under 5 if that zero is sharp. The strongest peak of energy loss can lie far higher. Over 8 eV ε₁ often grazes zero, so the plasmon can be many eV wide, and another zero could have counted. Its energy hasn't been tested against measurement."], "structure": {"cell": {"a": 6.833}, "sites": [["Hf", "4a", 0, 0, 0], ["Pd", "4c", 0.25, 0.25, 0.25], ["Cu", "16e", 0.6245, 0.6245, 0.6245]], "relaxed_in": "r²SCAN", "starting_structure": "a calculated one from the Open Quantum Materials Database"}, "values": {"unscreened_plasma_energy_of_free_electrons_eV": 3.2, "lowest_plasmon_eV": 9.62, "interband_onset_eV": null, "reflectance_percent": {"450 nm": 53, "550 nm": 57, "633 nm": 52, "650 nm": 47}, "permittivity_at_633_nm": {"ε1": 15, "ε2": 24}, "dip_in_reflectance": {"wavelength_nm": 740, "reflectance_percent": 35}, "interband_ε2": {"0.5 eV": 106, "0.75 eV": 63, "1 eV": 38, "1.25 eV": 14, "1.5 eV": 8.3, "2 eV": 28, "3 eV": 13, "5 eV": 8.9}, "colour_CIELAB": {"L*": 80, "a*": -5, "b*": 3, "C*": 6}, "sunlight_absorbed_by_an_opaque_piece_percent": 40, "daylight_through_a_10_nm_film_percent": 18, "absorption_of_a_small_sphere_in_water_um2_per_um3": {"400 to 700 nm": 15, "700 to 1350 nm": 8.2}, "mean_interband_ε2_from_800_to_2500_nm": 40}, "ground_state": {"method": "r²SCAN", "program": "dft", "energy_above_hull_meV_per_atom": 0, "magnetic_order": "none"}, "notes_on_the_results": {"notes": ["The mean ε₁ first rises through zero at 1.59 eV, but with an ε₂ of 8.4 that is too damped to count as a plasmon. The lowest zero that is sharp, or has little loss, is the plasmon at 9.62 eV.", "Up to 8 eV, the mean ε₂ of the transitions between bands has local peaks of 28 at 2.1 eV and 15 at 4.0 eV. It is already over 1 at 0.3 eV, the lowest energy that is looked at, so no onset is given. A clear window, in which it stays under 1 just above the plasmon, is looked for only where the plasmon lies under 5 eV.", "Between 0.5 and 5 eV, a small sphere of it in water absorbs with its most prominent peak at 1.53 eV, where its cross-section for each volume is 19 μm² per μm³ and ε is −3.0 + 8.4i. By 5 eV that cross-section has risen further, to 60. The sphere's plasmon needs ε₁ near −3.5 and a small ε₂."]}, "run_times": {"this_property": ["r²SCAN single point with independent-particle optics (6 atoms, 9×9×9 k-mesh, 97 bands, k·p interpolation between the k-points): 39 s on 4 vCPUs (AMD EPYC)."]}}